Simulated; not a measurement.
{"formula": "C36H44", "space_group": "P-1", "property": "effective masses", "method": {"name": "r²SCAN+rVV10 without spin–orbit coupling or phonons, as the bare bands' conductivity masses, averaged over each edge's carriers at 300 K", "program": "The DFT code and BoltzTraP2 26.3.1", "known_error": "We have no test on crystals of molecules or on bands as narrow as its electrons', whose masses depend strongly on the functional, and whose real carriers often hop as small polarons."}, "notes": ["A carrier's mass is the harmonic mean over directions.", "The distance to the next band is the least at one k-point, among the states within 0.1 eV of the edge.", "Values are capped at 50 mₑ. A heavier mass is only rough, and the interpolation's noise can make it far too light.", "Coordinates of k are in the reciprocal axes of the conventional cell.", "The remaining notes are on the crystal's structure and ground state.", "In a crystal of molecules, the gap in r²SCAN+rVV10 was typically 35 to 45% narrower than by G₀W₀ in our tests."], "values": {"electron_mass_mₑ": 3.6, "electron_masses_by_direction_mₑ": {"at 2° from [110]": 1.3, "at 2° from [1−10]": 24, "at 2° from the normal to the ab plane": "over 50"}, "electron_density_of_states_mass_mₑ": 6.9, "effective_density_of_conduction_states_at_300_K_per_cm3": 4.6e+20, "conduction_bottom_at": "zone-boundary point k = (0, 0.5, 0.5)", "distance_to_the_next_conduction_band_eV": 0.33, "hole_mass_mₑ": 1.3, "hole_masses_by_direction_mₑ": {"at 19° from [110]": 0.49, "at 16° from [1−10]": 3.0, "normal to the ab plane": "over 50"}, "hole_density_of_states_mass_mₑ": 2.9, "effective_density_of_valence_states_at_300_K_per_cm3": 1.2e+20, "valence_top_at": "zone-boundary point k = (0.5, 0, 0.5)", "distance_to_the_next_valence_band_eV": 0.13}, "structure": {"cell": {"a": 8.208, "b": 8.773, "c": 9.025, "alpha": 87.66, "beta": 79.12, "gamma": 86.61}, "sites": [["C", "2i", 0.0013, 0.2757, 0.0579], ["C", "2i", 0.0161, 0.1655, 0.8149], ["C", "2i", 0.0615, 0.9168, 0.2947], ["C", "2i", 0.0714, 0.8085, 0.0358], ["C", "2i", 0.0972, 0.6999, 0.4879], ["C", "2i", 0.1592, 0.3356, 0.0128], ["C", "2i", 0.1717, 0.2218, 0.7692], ["C", "2i", 0.182, 0.8108, 0.3677], ["C", "2i", 0.2225, 0.5853, 0.5406], ["C", "2i", 0.2297, 0.4233, 0.1132], ["C", "2i", 0.2393, 0.8735, 0.9835], ["C", "2i", 0.2483, 0.3063, 0.8635], ["C", "2i", 0.3272, 0.8327, 0.8255], ["C", "2i", 0.3844, 0.4727, 0.0603], ["C", "2i", 0.41, 0.3621, 0.8109], ["C", "2i", 0.4072, 0.1655, 0.3663], ["C", "2i", 0.4744, 0.4419, 0.9102], ["C", "2i", 0.5006, 0.8936, 0.7846], ["H", "2i", 0.0044, 0.6397, 0.4436], ["H", "2i", 0.0364, 0.0365, 0.6165], ["H", "2i", 0.0286, 0.7645, 0.5836], ["H", "2i", 0.0646, 0.7012, 0.8288], ["H", "2i", 0.1274, 1.0138, 0.2375], ["H", "2i", 0.1667, 0.5145, 0.637], ["H", "2i", 0.1588, 0.4464, 0.2251], ["H", "2i", 0.2256, 0.9983, 0.9915], ["H", "2i", 0.239, 0.2003, 0.6556], ["H", "2i", 0.2638, 0.8793, 0.418], ["H", "2i", 0.2531, 0.8763, 0.7421], ["H", "2i", 0.2629, 0.7455, 0.2793], ["H", "2i", 0.2779, 0.5086, 0.4499], ["H", "2i", 0.2793, 0.1304, 0.3934], ["H", "2i", 0.3211, 0.8359, 0.0624], ["H", "2i", 0.3235, 0.6432, 0.5741], ["H", "2i", 0.3379, 0.7082, 0.8169], ["H", "2i", 0.4026, 0.2904, 0.3645], ["H", "2i", 0.4292, 0.1418, 0.1268], ["H", "2i", 0.4731, 0.3397, 0.6964], ["H", "2i", 0.4699, 0.1249, 0.4585], ["H", "2i", 0.492, 0.0189, 0.7819]], "relaxed_in": "r²SCAN+rVV10", "starting_structure": "a measured one from the Crystallography Open Database"}, "ground_state": {"method": "r²SCAN+rVV10", "program": "dft", "energy_above_hull_meV_per_atom": 100, "magnetic_order": "none"}, "notes_on_the_results": {"notes": ["Electrons, whose edge lies at the zone-boundary point k = (0, 0.5, 0.5): 1.29 mₑ at 2° from [110], 23.6 at 2° from [1−10] and 210 at 2° from the normal to the ab plane, with a harmonic mean of 3.64. Their density-of-states mass, with all bands and valleys, is 6.91 mₑ. At the edge's own wavevector, the next band lies 0.37 eV higher. Among the states within 0.1 eV of the edge, that vertical distance falls to about 0.33 eV.", "Holes, whose edge lies at the zone-boundary point k = (0.5, 0, 0.5): 0.49 mₑ at 19° from [110], 2.95 at 16° from [1−10] and 220 normal to the ab plane, with a harmonic mean of 1.27. Their density-of-states mass, with all bands and valleys, is 2.86 mₑ. At the edge's own wavevector, the next band lies 0.24 eV lower. Among the states within 0.1 eV of the edge, that vertical distance falls to about 0.13 eV."]}, "run_times": {"this_property": ["r²SCAN+rVV10 single point with band energies, 5 runs (80 atoms, 3×3×3 k-mesh): from 32 s (bands at 46 k-points) to 2.0 min (bands at 320 k-points) on 16 vCPUs (Intel Xeon), summing to 6.6 min.", "BoltzTraP2, band interpolation and Boltzmann transport (80 atoms, 4 bands, 569 irreducible k-points): 4 s on 4 vCPUs (AMD EPYC).", "Together these used 1.8 vCPU-hours."]}}